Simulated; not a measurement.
{"formula": "AgBiSe2", "space_group": "R-3m", "property": "point defect", "of": {"defect": "interstitial H"}, "method": {"name": "DD-RSH-CAM supercell at one k-point, with the atoms held where r²SCAN left them after a search in PBEsol, and corrected for its size", "program": "VASP 6.6.1, with our DFT code for the band gap and the permittivities, and pydefect 0.10.1 for the correction", "known_error": "Hydrogen's levels were 0.13 eV from measured ones on average in eight semiconductors."}, "notes": ["Charges from +1 to −1 were calculated, in a supercell of 48 atoms whose images lie 10.9 Å apart. There, at one mean-value k-point, away from Γ, VASP relaxed eleven defect structures with PBEsol, and then, with r²SCAN, the best at each charge that the defect held. A relaxation stops, often at its first step in the second functional, once it is predicted to gain under 4 meV more in the first or 8 meV in the second, and that gain is counted. One that runs out of steps may have up to 50 meV left. The size correction (after Kumagai and Oba) uses a static permittivity of 41 to 105 by axis.", "Only its likeliest places were calculated, so a lower one may have been missed. Only the nearest neighbours are listed, so longer bonds may be left out.", "A shallow level's depth isn't the hybrid's own, since the model takes its mass and permittivity from the study in r²SCAN.", "The remaining notes are on the crystal's structure and ground state.", "A measured crystal that otherwise matches it is reported with a distortion to a lower symmetry, which the calculated one lacks.", "r²SCAN puts Cu's and Ag's filled d levels too high, so such a compound's gap is typically 0.6 to 1.1 eV too narrow, and can close.", "With spin–orbit coupling a gap in r²SCAN is usually too narrow, so it needn't be nearer the real one than the gap without."], "caution": "Some of these results are doubtful; see the notes after them.", "structure": {"cell": {"a": 4.171, "c": 19.801}, "sites": [["Ag", "3a", 0, 0, 0], ["Bi", "3b", 0, 0, 0.5], ["Se", "6c", 0, 0, 0.2538]], "relaxed_in": "r²SCAN", "starting_structure": "a measured one from the Crystallography Open Database"}, "values": {"host_band_gap_eV": 0.68, "stable_charges": [1, 0], "transition_levels": [{"charges": "+1/0", "above_valence_band_eV": 0.68, "below_conduction_band_eV": 0.0, "kind": "shallow donor"}]}, "ground_state": {"method": "r²SCAN", "program": "our DFT code", "energy_above_hull_meV_per_atom": 0, "magnetic_order": "none"}, "notes_on_the_results": {"notes": ["VASP then ran DD-RSH-CAM on three of the defect's structures and on the perfect cell, with the atoms held. Those are the states that were stable in r²SCAN or might become so, and the hybrid hasn't tested any other charge. The valence-band top is the perfect cell's highest level, moved by r²SCAN's step from its k-point to the true top, and the gap of 0.7 eV is DD-RSH-CAM's by our DFT code. These values leave out spin–orbit coupling, which narrows the ground state's gap by 0.28 eV. DD-RSH-CAM's share of exact exchange falls from 100% at short range to 5% at long range, which is the inverse of the crystal's electronic permittivity, and is half way between at 0.4 Å.", "As the Fermi level rises through the gap, the defect's charge goes from +1 to 0. (+1/0) is shallow: no deeper state of its electron was found, and a hydrogen-like model with a calculated band mass of 0.19 free-electron masses binds it by under 0.01 eV. No negative state was found to be stable in the gap (though the crossing (+1/−1) lies only 0.10 eV inside the conduction band).", "Counting from the valence-band top, the study from r²SCAN's energies, in HSE06's gap of 0.7 eV, has (+1/0) shallow, under 0.01 eV from the conduction-band bottom by a hydrogen-like model.", "At a charge of +1, it has 1 Se at 1.56 Å and 1 Ag at 1.83 Å.", "In DD-RSH-CAM some of the charge is in a band at a charge of 0, so that state is left out.", "At a charge of +1, DD-RSH-CAM leaves a force of 1.0 eV/Å, net of any in the perfect cell, on an atom, so that state might gain up to some tenths of an eV by relaxing.", "These further numbers aren't settled. A state at a charge of 0 isn't counted, since some of the charge is in a band. If it is counted, then by DD-RSH-CAM's own states, at +1, 0 and −1, (+1/0) lies 0.17 eV inside the conduction band. The energy of so spread an electron depends on the cell. At its one k-point, the perfect crystal's lowest empty level lies 0.40 eV above the conduction-band bottom, and the electron gains up to 0.10 eV by exchange with itself.", "The remaining notes are on the crystal's structure and ground state.", "The crystal's relaxation began in space group P-3m1 with 12 atoms in the primitive cell, and ended within 0.03 Å of the higher symmetry of space group R-3m.", "Learned potentials relaxed some other structures of this formula and put them higher, and DFT didn't calculate them, so one may still be lower."]}, "run_times": {"this_property": ["Our DFT code, r²SCAN DFPT permittivity and Born charges with their ground state (4 atoms, 256 k-points, 1,372-point k-mesh for the density and further k-points of its own for the field's response): 2.6 min on 4 vCPUs (AMD EPYC).", "Our DFT code, RPA@r²SCAN dielectric matrix at one q-point with its ground state (4 atoms, 4 k-points, 892 empty bands, 150 eV screening cutoff): 10 s on 4 vCPUs (AMD EPYC).", "Our DFT code, DD-RSH-CAM single point, 2 runs (4 atoms, 196 k-points): 24 to 29 s each on 16 vCPUs (AMD EPYC).", "Our DFT code, DD-RSH-CAM's screened stand-in single point with band energies (4 atoms, 196 k-points, bands at 7 k-points): 84 s on 16 vCPUs (AMD EPYC).", "Our DFT code, HSE06 single point with band energies (4 atoms, 196 k-points, bands at 7 k-points): 80 s on 16 vCPUs (AMD EPYC).", "Our DFT code, HSE06 single point (4 atoms, 196 k-points): 23 s on 16 vCPUs (AMD EPYC).", "Our DFT code, r²SCAN single point with band energies (4 atoms, 196 k-points, bands at 4 k-points): 7 s on 4 vCPUs (AMD EPYC).", "Our DFT code, r²SCAN DFPT Γ-point phonons, permittivity and Born charges with their ground state (4 atoms, 256 k-points, 1,372-point k-mesh for the density and further k-points of its own for the field's response): 53 s on 16 vCPUs (AMD EPYC).", "pydefect, finite-size charge corrections, 13 runs: 2 to 3 s each on 4 vCPUs, summing to 37 s.", "Its runs, timed or not, include those on the perfect crystal, and the semilocal search for the defect's structures."]}}